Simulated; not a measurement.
{"material": "amorphous Hf₀.₆Ga₀.₄O₁.₈ on GaN", "family": "amorphous insulators on GaN and silicon carbide", "design": {"channel": "GaN", "host": "Hf", "guest": "Ga", "share": 0.4, "nitrogen": 0}, "what": "one periodic stack of amorphous Hf₀.₆Ga₀.₄O₁.₈ and GaN(0001), with two interfaces", "formula": "Ga136Hf24H18N120O81", "method": "Quenched from the melt with the learned potential PET-MAD, and partly relaxed in r²SCAN with the channel's inner planes held. The barriers use this stack's line-up, HSE06 edges for the channel, and dielectric-dependent PBE0 edges for the vibrating glass. The channel is two mirrored halves, whose backs are capped with hydrogen and face each other across a gap.", "check_against_measurements": {"summary": "Barriers for holes were compared with 18 photoemission values from three groups, mostly of simple oxides on GaN. A change of insulator within one group's values was 0.63 eV off, against 1.03 eV for predicting no change, but among the metal oxides alone it was hardly better than predicting no change. Barriers for electrons failed the same check (1.6 eV off, no better than no change), and oxynitrides, the interface's own dipole and the other properties are unchecked.", "properties": {"barrier for holes": {"bar": "missed, with an error in a change of 0.63 eV, where 0.5 was allowed and predicting no change gives 1.03", "least_change_taken_as_resolved": "0.65 eV"}}, "failed": {"barrier for electrons": "an error in a change of 1.63 eV, against a bar of 0.50 and 1.60 for predicting no change"}}, "caveats": ["The hybrid's gaps of these glasses can miss those of real films by about 2 eV either way. Silica's is 9.9 eV against a measured 8.9 (Afanas'ev and Stesmans, 2000), and MgO's barriers on GaN are 2.3 eV for holes and 0.1 for electrons, against a measured 1.2 and 2.8 (Supardan and colleagues, 2019)."], "caution": "Some of these results are doubtful; see the notes after them.", "against_photoemission": "This very pair wasn't compared. In the check's HfO₂ on GaN, the barrier for holes is 0.31 eV above the median of 2 series of measurements (whose values span 1.3 eV). This design may miss by another amount.", "quench_ps": 13.8, "barriers_ev": {"electrons": 1.47, "holes": 1.15}, "r2scan_gap_at_one_k_point_ev": 2.12, "largest_force_left_ev_angstrom": 0.402, "structure_from_learned_potential": {"lattice_angstrom": [[9.567, 5.524, 0.0], [-9.567, 5.524, 0.0], [0.0, 0.0, 46.108]], "sites_fractional": [["Ga", 0.0008, 0.4966, 0.6051], ["Ga", 0.1644, 0.8347, 0.6074], ["Ga", 0.0026, 0.9986, 0.6059], ["Ga", 0.1701, 0.3337, 0.61], ["Ga", 0.3335, 0.667, 0.6076], ["Ga", 0.3341, 0.1641, 0.6092], ["Ga", 0.5017, 0.5013, 0.6124], ["Ga", 0.6677, 0.8289, 0.6067], ["Ga", 0.4973, 0.9964, 0.6071], ["Ga", 0.6679, 0.3292, 0.6088], ["Ga", 0.8353, 0.662, 0.6095], ["Ga", 0.8344, 0.1638, 0.605], ["N", 0.1664, 0.6681, 0.594], ["N", 0.3317, 0.9997, 0.5935], ["N", 0.1701, 0.168, 0.595], ["N", 0.3374, 0.5008, 0.5955], ["N", 0.5018, 0.8314, 0.5943], ["N", 0.5014, 0.3341, 0.5971], ["N", 0.6668, 0.6606, 0.5955], ["N", 0.8341, 0.9963, 0.5936], ["N", 0.6655, 0.163, 0.5938], ["N", 0.8314, 0.4945, 0.5941], ["N", 0.9971, 0.8299, 0.5939], ["N", 0.0041, 0.3293, 0.5932], ["Ga", 0.1671, 0.6674, 0.5517], ["Ga", 0.3329, 0.0004, 0.5518], ["Ga", 0.1678, 0.1678, 0.5523], ["Ga", 0.3344, 0.4999, 0.5529], ["Ga", 0.5001, 0.8331, 0.5519], ["Ga", 0.5002, 0.3341, 0.5533], ["Ga", 0.6662, 0.6646, 0.5528], ["Ga", 0.8333, 0.9992, 0.5513], ["Ga", 0.6661, 0.1665, 0.5517], ["Ga", 0.8325, 0.4993, 0.552], ["Ga", 0.9993, 0.8322, 0.5518], ["Ga", 0.0015, 0.3328, 0.5514], ["N", 0.0, 0.5, 0.5383], ["N", 0.1667, 0.8333, 0.5383], ["N", 0.0, 0.0, 0.5383], ["N", 0.1667, 0.3333, 0.5383], ["N", 0.3333, 0.6667, 0.5383], ["N", 0.3333, 0.1667, 0.5383], ["N", 0.5, 0.5, 0.5383], ["N", 0.6667, 0.8333, 0.5383], ["N", 0.5, 0.0, 0.5383], ["N", 0.6667, 0.3333, 0.5383], ["N", 0.8333, 0.6667, 0.5383], ["N", 0.8333, 0.1667, 0.5383], ["Ga", 0.0, 0.5, 0.4959], ["Ga", 0.1667, 0.8333, 0.4959], ["Ga", 0.0, 0.0, 0.4959], ["Ga", 0.1667, 0.3333, 0.4959], ["Ga", 0.3333, 0.6667, 0.4959], ["Ga", 0.3333, 0.1667, 0.4959], ["Ga", 0.5, 0.5, 0.4959], ["Ga", 0.6667, 0.8333, 0.4959], ["Ga", 0.5, 0.0, 0.4959], ["Ga", 0.6667, 0.3333, 0.4959], ["Ga", 0.8333, 0.6667, 0.4959], ["Ga", 0.8333, 0.1667, 0.4959], ["N", 0.1667, 0.6667, 0.482], ["N", 0.3333, 1.0, 0.482], ["N", 0.1667, 0.1667, 0.482], ["N", 0.3333, 0.5, 0.482], ["N", 0.5, 0.8333, 0.482], ["N", 0.5, 0.3333, 0.482], ["N", 0.6667, 0.6667, 0.482], ["N", 0.8333, 1.0, 0.482], ["N", 0.6667, 0.1667, 0.482], ["N", 0.8333, 0.5, 0.482], ["N", 0.0, 0.8333, 0.482], ["N", 1.0, 0.3333, 0.482], ["Ga", 0.1667, 0.6667, 0.4395], ["Ga", 0.3333, 1.0, 0.4395], ["Ga", 0.1667, 0.1667, 0.4395], ["Ga", 0.3333, 0.5, 0.4395], ["Ga", 0.5, 0.8333, 0.4395], ["Ga", 0.5, 0.3333, 0.4395], ["Ga", 0.6667, 0.6667, 0.4395], ["Ga", 0.8333, 1.0, 0.4395], ["Ga", 0.6667, 0.1667, 0.4395], ["Ga", 0.8333, 0.5, 0.4395], ["Ga", 0.0, 0.8333, 0.4395], ["Ga", 1.0, 0.3333, 0.4395], ["N", 0.0, 0.5, 0.4257], ["N", 0.1667, 0.8333, 0.4257], ["N", 0.0, 0.0, 0.4257], ["N", 0.1667, 0.3333, 0.4257], ["N", 0.3333, 0.6667, 0.4257], ["N", 0.3333, 0.1667, 0.4257], ["N", 0.5, 0.5, 0.4257], ["N", 0.6667, 0.8333, 0.4257], ["N", 0.5, 0.0, 0.4257], ["N", 0.6667, 0.3333, 0.4257], ["N", 0.8333, 0.6667, 0.4257], ["N", 0.8333, 0.1667, 0.4257], ["Ga", 0.0, 0.5, 0.3832], ["Ga", 0.1667, 0.8333, 0.3832], ["Ga", 0.0, 0.0, 0.3832], ["Ga", 0.1667, 0.3333, 0.3832], ["Ga", 0.3333, 0.6667, 0.3832], ["Ga", 0.3333, 0.1667, 0.3832], ["Ga", 0.5, 0.5, 0.3832], ["Ga", 0.6667, 0.8333, 0.3832], ["Ga", 0.5, 0.0, 0.3832], ["Ga", 0.6667, 0.3333, 0.3832], ["Ga", 0.8333, 0.6667, 0.3832], ["Ga", 0.8333, 0.1667, 0.3832], ["N", 0.1667, 0.6667, 0.3693], ["N", 0.3333, 1.0, 0.3693], ["N", 0.1667, 0.1667, 0.3693], ["N", 0.3333, 0.5, 0.3693], ["N", 0.5, 0.8333, 0.3693], ["N", 0.5, 0.3333, 0.3693], ["N", 0.6667, 0.6667, 0.3693], ["N", 0.8333, 1.0, 0.3693], ["N", 0.6667, 0.1667, 0.3693], ["N", 0.8333, 0.5, 0.3693], ["N", 0.0, 0.8333, 0.3693], ["N", 1.0, 0.3333, 0.3693], ["H", 0.3333, 1.0, 0.3472], ["H", 0.1667, 0.1667, 0.3472], ["H", 0.3333, 0.5, 0.3472], ["H", 0.5, 0.8333, 0.3472], ["H", 0.6667, 0.6667, 0.3472], ["H", 0.6667, 0.1667, 0.3472], ["H", 0.8333, 0.5, 0.3472], ["H", 0.0, 0.8333, 0.3472], ["H", 1.0, 0.3333, 0.3472], ["Ga", 0.999, 0.5033, 0.0], ["Ga", 0.1672, 0.8383, 0.0003], ["Ga", 0.0014, 0.0068, 0.0004], ["Ga", 0.1665, 0.3401, 0.998], ["Ga", 0.3322, 0.6693, 0.9995], ["Ga", 0.3306, 0.1702, 0.9999], ["Ga", 0.5019, 0.5037, 0.9995], ["Ga", 0.6645, 0.8348, 0.0023], ["Ga", 0.4947, 0.0014, 0.0011], ["Ga", 0.6638, 0.3398, 0.001], ["Ga", 0.8312, 0.6716, 0.9963], ["Ga", 0.8334, 0.1714, 0.002], ["N", 0.1656, 0.67, 0.0136], ["N", 0.3299, 0.0038, 0.0146], ["N", 0.1667, 0.1747, 0.0138], ["N", 0.3336, 0.5019, 0.0133], ["N", 0.4968, 0.8362, 0.0143], ["N", 0.4961, 0.3358, 0.0142], ["N", 0.6676, 0.6674, 0.0139], ["N", 0.8337, 0.005, 0.015], ["N", 0.6646, 0.1704, 0.0139], ["N", 0.8332, 0.5057, 0.0132], ["N", 0.9983, 0.8369, 0.0128], ["N", 0.0014, 0.3387, 0.0137], ["Ga", 0.1669, 0.6672, 0.056], ["Ga", 0.3326, 0.0005, 0.0566], ["Ga", 0.1669, 0.1682, 0.056], ["Ga", 0.3334, 0.4997, 0.0557], ["Ga", 0.4992, 0.8334, 0.0565], ["Ga", 0.4991, 0.3336, 0.0563], ["Ga", 0.6674, 0.666, 0.0561], ["Ga", 0.8339, 0.0007, 0.0568], ["Ga", 0.6663, 0.1671, 0.0564], ["Ga", 0.8337, 0.5015, 0.0557], ["Ga", 0.9992, 0.8332, 0.0556], ["Ga", 0.0012, 0.3344, 0.0562], ["N", 0.0, 0.5, 0.0702], ["N", 0.1667, 0.8333, 0.0702], ["N", 0.0, 0.0, 0.0702], ["N", 0.1667, 0.3333, 0.0702], ["N", 0.3333, 0.6667, 0.0702], ["N", 0.3333, 0.1667, 0.0702], ["N", 0.5, 0.5, 0.0702], ["N", 0.6667, 0.8333, 0.0702], ["N", 0.5, 0.0, 0.0702], ["N", 0.6667, 0.3333, 0.0702], ["N", 0.8333, 0.6667, 0.0702], ["N", 0.8333, 0.1667, 0.0702], ["Ga", 0.0, 0.5, 0.1127], ["Ga", 0.1667, 0.8333, 0.1127], ["Ga", 0.0, 0.0, 0.1127], ["Ga", 0.1667, 0.3333, 0.1127], ["Ga", 0.3333, 0.6667, 0.1127], ["Ga", 0.3333, 0.1667, 0.1127], ["Ga", 0.5, 0.5, 0.1127], ["Ga", 0.6667, 0.8333, 0.1127], ["Ga", 0.5, 0.0, 0.1127], ["Ga", 0.6667, 0.3333, 0.1127], ["Ga", 0.8333, 0.6667, 0.1127], ["Ga", 0.8333, 0.1667, 0.1127], ["N", 0.1667, 0.6667, 0.1265], ["N", 0.3333, 1.0, 0.1265], ["N", 0.1667, 0.1667, 0.1265], ["N", 0.3333, 0.5, 0.1265], ["N", 0.5, 0.8333, 0.1265], ["N", 0.5, 0.3333, 0.1265], ["N", 0.6667, 0.6667, 0.1265], ["N", 0.8333, 1.0, 0.1265], ["N", 0.6667, 0.1667, 0.1265], ["N", 0.8333, 0.5, 0.1265], ["N", 0.0, 0.8333, 0.1265], ["N", 1.0, 0.3333, 0.1265], ["Ga", 0.1667, 0.6667, 0.169], ["Ga", 0.3333, 1.0, 0.169], ["Ga", 0.1667, 0.1667, 0.169], ["Ga", 0.3333, 0.5, 0.169], ["Ga", 0.5, 0.8333, 0.169], ["Ga", 0.5, 0.3333, 0.169], ["Ga", 0.6667, 0.6667, 0.169], ["Ga", 0.8333, 1.0, 0.169], ["Ga", 0.6667, 0.1667, 0.169], ["Ga", 0.8333, 0.5, 0.169], ["Ga", 0.0, 0.8333, 0.169], ["Ga", 1.0, 0.3333, 0.169], ["N", 0.0, 0.5, 0.1829], ["N", 0.1667, 0.8333, 0.1829], ["N", 0.0, 0.0, 0.1829], ["N", 0.1667, 0.3333, 0.1829], ["N", 0.3333, 0.6667, 0.1829], ["N", 0.3333, 0.1667, 0.1829], ["N", 0.5, 0.5, 0.1829], ["N", 0.6667, 0.8333, 0.1829], ["N", 0.5, 0.0, 0.1829], ["N", 0.6667, 0.3333, 0.1829], ["N", 0.8333, 0.6667, 0.1829], ["N", 0.8333, 0.1667, 0.1829], ["Ga", 0.0, 0.5, 0.2253], ["Ga", 0.1667, 0.8333, 0.2253], ["Ga", 0.0, 0.0, 0.2253], ["Ga", 0.1667, 0.3333, 0.2253], ["Ga", 0.3333, 0.6667, 0.2253], ["Ga", 0.3333, 0.1667, 0.2253], ["Ga", 0.5, 0.5, 0.2253], ["Ga", 0.6667, 0.8333, 0.2253], ["Ga", 0.5, 0.0, 0.2253], ["Ga", 0.6667, 0.3333, 0.2253], ["Ga", 0.8333, 0.6667, 0.2253], ["Ga", 0.8333, 0.1667, 0.2253], ["N", 0.1667, 0.6667, 0.2392], ["N", 0.3333, 1.0, 0.2392], ["N", 0.1667, 0.1667, 0.2392], ["N", 0.3333, 0.5, 0.2392], ["N", 0.5, 0.8333, 0.2392], ["N", 0.5, 0.3333, 0.2392], ["N", 0.6667, 0.6667, 0.2392], ["N", 0.8333, 1.0, 0.2392], ["N", 0.6667, 0.1667, 0.2392], ["N", 0.8333, 0.5, 0.2392], ["N", 0.0, 0.8333, 0.2392], ["N", 1.0, 0.3333, 0.2392], ["H", 0.3333, 1.0, 0.2613], ["H", 0.1667, 0.1667, 0.2613], ["H", 0.3333, 0.5, 0.2613], ["H", 0.5, 0.8333, 0.2613], ["H", 0.6667, 0.6667, 0.2613], ["H", 0.6667, 0.1667, 0.2613], ["H", 0.8333, 0.5, 0.2613], ["H", 0.0, 0.8333, 0.2613], ["H", 1.0, 0.3333, 0.2613], ["O", 0.8087, 0.3186, 0.9134], ["O", 0.8546, 0.6756, 0.9564], ["O", 0.9729, 0.3168, 0.7465], ["Hf", 0.1484, 0.0173, 0.7369], ["Ga", 0.846, 0.6786, 0.8347], ["Hf", 0.1716, 0.1842, 0.9315], ["O", 0.6971, 0.9229, 0.8631], ["O", 0.5877, 0.9909, 0.8063], ["Hf", 0.8295, 0.1695, 0.7191], ["O", 0.1592, 0.8531, 0.6479], ["O", 0.6635, 0.4666, 0.9038], ["O", 0.6791, 0.6415, 0.8588], ["Ga", 0.2667, 0.3514, 0.7816], ["Ga", 0.4989, 0.8195, 0.7917], ["O", 0.3069, 0.517, 0.7668], ["O", 0.8534, 0.5471, 0.8629], ["O", 0.5087, 0.5141, 0.6545], ["Hf", 0.7705, 0.3951, 0.7929], ["O", 0.8445, 0.2586, 0.8007], ["O", 0.3092, 0.1615, 0.9599], ["O", 0.1735, 0.8549, 0.7596], ["O", 0.1597, 0.3543, 0.9562], ["O", 0.4609, 0.9811, 0.646], ["O", 0.4726, 0.2708, 0.6978], ["Hf", 0.4636, 0.2913, 0.7439], ["O", 0.7988, 0.7417, 0.6971], ["O", 0.9826, 0.1688, 0.9148], ["Ga", 0.0136, 0.6754, 0.9457], ["Ga", 0.8442, 1.0, 0.6605], ["Ga", 0.1654, 0.5061, 0.6663], ["O", 0.9537, 0.3486, 0.6945], ["O", 0.0043, 0.0047, 0.6468], ["O", 0.9976, 0.4623, 0.6441], ["Hf", 0.1094, 0.718, 0.7935], ["O", 0.3519, 0.3592, 0.9176], ["O", 0.0069, 0.0437, 0.9611], ["Hf", 0.3929, 0.5569, 0.934], ["Hf", 0.3518, 0.884, 0.7384], ["Ga", 0.8447, 0.3151, 0.6618], ["O", 0.2625, 0.4874, 0.6984], ["O", 0.6417, 0.3333, 0.9613], ["O", 0.1718, 0.8345, 0.9594], ["Hf", 0.715, 0.3274, 0.8751], ["Hf", 0.0401, 0.5145, 0.7283], ["Ga", 0.159, 0.0247, 0.6681], ["O", 0.3089, 0.7441, 0.8001], ["O", 0.8899, 0.3062, 0.859], ["O", 0.6686, 0.1614, 0.7], ["O", 0.0985, 0.1778, 0.8656], ["O", 0.831, 0.1838, 0.961], ["O", 0.1984, 0.3605, 0.6498], ["O", 0.177, 0.0323, 0.9112], ["O", 0.8335, 0.1512, 0.6456], ["Hf", 0.4053, 0.6124, 0.7313], ["Hf", 0.5112, 0.1382, 0.6761], ["O", 0.3365, 0.6524, 0.9606], ["O", 0.5631, 0.7074, 0.8094], ["Hf", 0.8204, 0.9877, 0.9401], ["O", 0.5665, 0.743, 0.7028], ["O", 0.5046, 0.7077, 0.9071], ["O", 0.2356, 0.4579, 0.8319], ["O", 0.929, 0.8289, 0.8624], ["Hf", 0.0517, 0.2887, 0.8407], ["Hf", 0.6504, 0.1734, 0.9404], ["O", 0.6741, 0.2925, 0.6492], ["Ga", 0.5919, 0.5788, 0.7883], ["Hf", 0.5206, 0.8899, 0.8913], ["Hf", 0.7602, 0.8424, 0.7311], ["Ga", 0.6376, 0.682, 0.6734], ["O", 0.9954, 0.6839, 0.9061], ["O", 0.1189, 0.6451, 0.8411], ["O", 0.3126, 0.6713, 0.6474], ["O", 0.4562, 0.3939, 0.7837], ["O", 0.7366, 0.56, 0.8036], ["O", 0.8312, 0.8679, 0.9085], ["Hf", 0.3146, 0.9986, 0.9317], ["Hf", 0.9966, 0.3564, 0.9303], ["O", 0.6482, 0.3265, 0.7598], ["O", 0.6842, 0.842, 0.9638], ["O", 0.3801, 0.9319, 0.6963], ["O", 0.1871, 0.1567, 0.6983], ["O", 0.847, 0.6439, 0.6483], ["Ga", 0.2906, 0.8108, 0.6656], ["O", 0.0918, 0.2421, 0.7975], ["O", 0.7991, 0.0436, 0.7541], ["O", 0.4383, 0.4451, 0.7218], ["O", 0.1252, 0.6461, 0.6851], ["O", 0.1011, 0.4933, 0.8995], ["O", 0.6978, 0.8333, 0.6468], ["O", 0.6762, 0.2995, 0.8307], ["O", 0.8874, 0.0818, 0.8321], ["Ga", 0.5253, 0.3659, 0.9326], ["O", 0.5021, 0.1898, 0.9163], ["O", 0.0045, 0.5099, 0.959], ["O", 0.3767, 0.0799, 0.7411], ["O", 0.9011, 0.5608, 0.7156], ["O", 0.9764, 0.5385, 0.774], ["Ga", 0.5921, 0.737, 0.8495], ["O", 0.3312, 0.1604, 0.6503], ["Hf", 0.9607, 0.6995, 0.684], ["Hf", 0.8062, 0.6741, 0.8967], ["Ga", 0.9291, 0.1878, 0.7778], ["O", 0.2396, 0.6719, 0.7345], ["O", 0.4953, 0.8344, 0.7515], ["Ga", 0.0356, 0.5879, 0.8768], ["O", 0.6101, 0.1096, 0.8709], ["O", 0.514, 0.5068, 0.9586], ["O", 0.6222, 0.6768, 0.7542], ["O", 0.1018, 0.8954, 0.6991], ["O", 0.9932, 0.7777, 0.8103], ["O", 0.2465, 0.2079, 0.7556], ["O", 0.6676, 0.0142, 0.9202], ["Ga", 0.2785, 0.636, 0.8344], ["Hf", 0.9192, 0.9977, 0.8706], ["O", 0.4793, 0.0216, 0.9616], ["Hf", 0.7184, 0.1144, 0.8347], ["Hf", 0.3373, 0.3511, 0.6837], ["O", 0.3513, 0.8862, 0.904], ["O", 0.9512, 0.9169, 0.7466], ["O", 0.8389, 0.015, 0.6993], ["O", 0.4333, 0.751, 0.8553]]}, "structure_after_r2scan": {"lattice_angstrom": [[9.567, 5.524, 0.0], [-9.567, 5.524, 0.0], [0.0, 0.0, 46.108]], "sites_fractional": [["Ga", 0.0015, 0.4962, 0.6058], ["Ga", 0.165, 0.8345, 0.6079], ["Ga", 0.0025, 0.9982, 0.6067], ["Ga", 0.1707, 0.3335, 0.6105], ["Ga", 0.3339, 0.6668, 0.6081], ["Ga", 0.3344, 0.1637, 0.6099], ["Ga", 0.5025, 0.5013, 0.6128], ["Ga", 0.6683, 0.829, 0.6074], ["Ga", 0.4974, 0.9961, 0.608], ["Ga", 0.6683, 0.3281, 0.6098], ["Ga", 0.836, 0.6614, 0.6098], ["Ga", 0.835, 0.1633, 0.6056], ["N", 0.1667, 0.6677, 0.5943], ["N", 0.3324, 0.9996, 0.5939], ["N", 0.1702, 0.1674, 0.5953], ["N", 0.338, 0.5008, 0.5958], ["N", 0.5023, 0.8314, 0.5947], ["N", 0.5023, 0.3338, 0.5975], ["N", 0.6676, 0.661, 0.5957], ["N", 0.8345, 0.9961, 0.5939], ["N", 0.6659, 0.1624, 0.5943], ["N", 0.8318, 0.4935, 0.5946], ["N", 0.9978, 0.83, 0.5941], ["N", 0.0044, 0.3288, 0.5935], ["Ga", 0.167, 0.6675, 0.552], ["Ga", 0.333, 0.0004, 0.5521], ["Ga", 0.1678, 0.1677, 0.5526], ["Ga", 0.3344, 0.4999, 0.5531], ["Ga", 0.5002, 0.8332, 0.5522], ["Ga", 0.5004, 0.334, 0.5536], ["Ga", 0.6663, 0.6648, 0.553], ["Ga", 0.8334, 0.9993, 0.5516], ["Ga", 0.666, 0.1664, 0.5521], ["Ga", 0.8325, 0.4991, 0.5523], ["Ga", 0.9994, 0.8323, 0.552], ["Ga", 0.0015, 0.3327, 0.5517], ["N", 0.0, 0.5, 0.5383], ["N", 0.1667, 0.8333, 0.5383], ["N", 0.0, 0.0, 0.5383], ["N", 0.1667, 0.3333, 0.5383], ["N", 0.3333, 0.6667, 0.5383], ["N", 0.3333, 0.1667, 0.5383], ["N", 0.5, 0.5, 0.5383], ["N", 0.6667, 0.8333, 0.5383], ["N", 0.5, 0.0, 0.5383], ["N", 0.6667, 0.3333, 0.5383], ["N", 0.8333, 0.6667, 0.5383], ["N", 0.8333, 0.1667, 0.5383], ["Ga", 0.0, 0.5, 0.4959], ["Ga", 0.1667, 0.8333, 0.4959], ["Ga", 0.0, 0.0, 0.4959], ["Ga", 0.1667, 0.3333, 0.4959], ["Ga", 0.3333, 0.6667, 0.4959], ["Ga", 0.3333, 0.1667, 0.4959], ["Ga", 0.5, 0.5, 0.4959], ["Ga", 0.6667, 0.8333, 0.4959], ["Ga", 0.5, 0.0, 0.4959], ["Ga", 0.6667, 0.3333, 0.4959], ["Ga", 0.8333, 0.6667, 0.4959], ["Ga", 0.8333, 0.1667, 0.4959], ["N", 0.1667, 0.6667, 0.482], ["N", 0.3333, 1.0, 0.482], ["N", 0.1667, 0.1667, 0.482], ["N", 0.3333, 0.5, 0.482], ["N", 0.5, 0.8333, 0.482], ["N", 0.5, 0.3333, 0.482], ["N", 0.6667, 0.6667, 0.482], ["N", 0.8333, 1.0, 0.482], ["N", 0.6667, 0.1667, 0.482], ["N", 0.8333, 0.5, 0.482], ["N", 0.0, 0.8333, 0.482], ["N", 1.0, 0.3333, 0.482], ["Ga", 0.1667, 0.6667, 0.4395], ["Ga", 0.3333, 1.0, 0.4395], ["Ga", 0.1667, 0.1667, 0.4395], ["Ga", 0.3333, 0.5, 0.4395], ["Ga", 0.5, 0.8333, 0.4395], ["Ga", 0.5, 0.3333, 0.4395], ["Ga", 0.6667, 0.6667, 0.4395], ["Ga", 0.8333, 1.0, 0.4395], ["Ga", 0.6667, 0.1667, 0.4395], ["Ga", 0.8333, 0.5, 0.4395], ["Ga", 0.0, 0.8333, 0.4395], ["Ga", 1.0, 0.3333, 0.4395], ["N", 0.0, 0.5, 0.4257], ["N", 0.1667, 0.8333, 0.4257], ["N", 0.0, 0.0, 0.4257], ["N", 0.1667, 0.3333, 0.4257], ["N", 0.3333, 0.6667, 0.4257], ["N", 0.3333, 0.1667, 0.4257], ["N", 0.5, 0.5, 0.4257], ["N", 0.6667, 0.8333, 0.4257], ["N", 0.5, 0.0, 0.4257], ["N", 0.6667, 0.3333, 0.4257], ["N", 0.8333, 0.6667, 0.4257], ["N", 0.8333, 0.1667, 0.4257], ["Ga", 0.0, 0.5, 0.3832], ["Ga", 0.1667, 0.8333, 0.3832], ["Ga", 0.0, 0.0, 0.3832], ["Ga", 0.1667, 0.3333, 0.3832], ["Ga", 0.3333, 0.6667, 0.3832], ["Ga", 0.3333, 0.1667, 0.3832], ["Ga", 0.5, 0.5, 0.3832], ["Ga", 0.6667, 0.8333, 0.3832], ["Ga", 0.5, 0.0, 0.3832], ["Ga", 0.6667, 0.3333, 0.3832], ["Ga", 0.8333, 0.6667, 0.3832], ["Ga", 0.8333, 0.1667, 0.3832], ["N", 0.1667, 0.6667, 0.3693], ["N", 0.3333, 1.0, 0.3693], ["N", 0.1667, 0.1667, 0.3693], ["N", 0.3333, 0.5, 0.3693], ["N", 0.5, 0.8333, 0.3693], ["N", 0.5, 0.3333, 0.3693], ["N", 0.6667, 0.6667, 0.3693], ["N", 0.8333, 1.0, 0.3693], ["N", 0.6667, 0.1667, 0.3693], ["N", 0.8333, 0.5, 0.3693], ["N", 0.0, 0.8333, 0.3693], ["N", 1.0, 0.3333, 0.3693], ["H", 0.3333, 1.0, 0.3472], ["H", 0.1667, 0.1667, 0.3472], ["H", 0.3333, 0.5, 0.3472], ["H", 0.5, 0.8333, 0.3472], ["H", 0.6667, 0.6667, 0.3472], ["H", 0.6667, 0.1667, 0.3472], ["H", 0.8333, 0.5, 0.3472], ["H", 0.0, 0.8333, 0.3472], ["H", 1.0, 0.3333, 0.3472], ["Ga", 0.9982, 0.5, 0.0003], ["Ga", 0.1655, 0.8348, 0.0005], ["Ga", 0.0007, 0.0055, 0.0], ["Ga", 0.1648, 0.3361, 0.9982], ["Ga", 0.3314, 0.6667, 0.9992], ["Ga", 0.3308, 0.1703, 0.999], ["Ga", 0.4973, 0.5023, 0.9985], ["Ga", 0.6629, 0.8317, 0.0028], ["Ga", 0.4942, 0.0009, 0.0011], ["Ga", 0.6622, 0.3389, 0.001], ["Ga", 0.8312, 0.6698, 0.9953], ["Ga", 0.8321, 0.1702, 0.0022], ["N", 0.1645, 0.6677, 0.0137], ["N", 0.3284, 0.0027, 0.014], ["N", 0.1667, 0.172, 0.0135], ["N", 0.3307, 0.4997, 0.0135], ["N", 0.4955, 0.835, 0.0142], ["N", 0.4948, 0.3351, 0.014], ["N", 0.6667, 0.6638, 0.0134], ["N", 0.8329, 0.0037, 0.0148], ["N", 0.6635, 0.1695, 0.014], ["N", 0.8329, 0.5047, 0.0128], ["N", 0.997, 0.8348, 0.0124], ["N", 0.0004, 0.336, 0.014], ["Ga", 0.1668, 0.6668, 0.056], ["Ga", 0.3323, 0.0007, 0.0563], ["Ga", 0.1671, 0.168, 0.0558], ["Ga", 0.3331, 0.4994, 0.0556], ["Ga", 0.4988, 0.8332, 0.0564], ["Ga", 0.4986, 0.3336, 0.056], ["Ga", 0.6671, 0.6648, 0.0557], ["Ga", 0.8339, 0.0007, 0.0567], ["Ga", 0.6661, 0.1671, 0.0564], ["Ga", 0.8335, 0.5016, 0.0555], ["Ga", 0.9986, 0.8328, 0.0553], ["Ga", 0.0012, 0.3342, 0.0563], ["N", 0.0, 0.5, 0.0702], ["N", 0.1667, 0.8333, 0.0702], ["N", 0.0, 0.0, 0.0702], ["N", 0.1667, 0.3333, 0.0702], ["N", 0.3333, 0.6667, 0.0702], ["N", 0.3333, 0.1667, 0.0702], ["N", 0.5, 0.5, 0.0702], ["N", 0.6667, 0.8333, 0.0702], ["N", 0.5, 0.0, 0.0702], ["N", 0.6667, 0.3333, 0.0702], ["N", 0.8333, 0.6667, 0.0702], ["N", 0.8333, 0.1667, 0.0702], ["Ga", 0.0, 0.5, 0.1127], ["Ga", 0.1667, 0.8333, 0.1127], ["Ga", 0.0, 0.0, 0.1127], ["Ga", 0.1667, 0.3333, 0.1127], ["Ga", 0.3333, 0.6667, 0.1127], ["Ga", 0.3333, 0.1667, 0.1127], ["Ga", 0.5, 0.5, 0.1127], ["Ga", 0.6667, 0.8333, 0.1127], ["Ga", 0.5, 0.0, 0.1127], ["Ga", 0.6667, 0.3333, 0.1127], ["Ga", 0.8333, 0.6667, 0.1127], ["Ga", 0.8333, 0.1667, 0.1127], ["N", 0.1667, 0.6667, 0.1265], ["N", 0.3333, 1.0, 0.1265], ["N", 0.1667, 0.1667, 0.1265], ["N", 0.3333, 0.5, 0.1265], ["N", 0.5, 0.8333, 0.1265], ["N", 0.5, 0.3333, 0.1265], ["N", 0.6667, 0.6667, 0.1265], ["N", 0.8333, 1.0, 0.1265], ["N", 0.6667, 0.1667, 0.1265], ["N", 0.8333, 0.5, 0.1265], ["N", 0.0, 0.8333, 0.1265], ["N", 1.0, 0.3333, 0.1265], ["Ga", 0.1667, 0.6667, 0.169], ["Ga", 0.3333, 1.0, 0.169], ["Ga", 0.1667, 0.1667, 0.169], ["Ga", 0.3333, 0.5, 0.169], ["Ga", 0.5, 0.8333, 0.169], ["Ga", 0.5, 0.3333, 0.169], ["Ga", 0.6667, 0.6667, 0.169], ["Ga", 0.8333, 1.0, 0.169], ["Ga", 0.6667, 0.1667, 0.169], ["Ga", 0.8333, 0.5, 0.169], ["Ga", 0.0, 0.8333, 0.169], ["Ga", 1.0, 0.3333, 0.169], ["N", 0.0, 0.5, 0.1829], ["N", 0.1667, 0.8333, 0.1829], ["N", 0.0, 0.0, 0.1829], ["N", 0.1667, 0.3333, 0.1829], ["N", 0.3333, 0.6667, 0.1829], ["N", 0.3333, 0.1667, 0.1829], ["N", 0.5, 0.5, 0.1829], ["N", 0.6667, 0.8333, 0.1829], ["N", 0.5, 0.0, 0.1829], ["N", 0.6667, 0.3333, 0.1829], ["N", 0.8333, 0.6667, 0.1829], ["N", 0.8333, 0.1667, 0.1829], ["Ga", 0.0, 0.5, 0.2253], ["Ga", 0.1667, 0.8333, 0.2253], ["Ga", 0.0, 0.0, 0.2253], ["Ga", 0.1667, 0.3333, 0.2253], ["Ga", 0.3333, 0.6667, 0.2253], ["Ga", 0.3333, 0.1667, 0.2253], ["Ga", 0.5, 0.5, 0.2253], ["Ga", 0.6667, 0.8333, 0.2253], ["Ga", 0.5, 0.0, 0.2253], ["Ga", 0.6667, 0.3333, 0.2253], ["Ga", 0.8333, 0.6667, 0.2253], ["Ga", 0.8333, 0.1667, 0.2253], ["N", 0.1667, 0.6667, 0.2392], ["N", 0.3333, 1.0, 0.2392], ["N", 0.1667, 0.1667, 0.2392], ["N", 0.3333, 0.5, 0.2392], ["N", 0.5, 0.8333, 0.2392], ["N", 0.5, 0.3333, 0.2392], ["N", 0.6667, 0.6667, 0.2392], ["N", 0.8333, 1.0, 0.2392], ["N", 0.6667, 0.1667, 0.2392], ["N", 0.8333, 0.5, 0.2392], ["N", 0.0, 0.8333, 0.2392], ["N", 1.0, 0.3333, 0.2392], ["H", 0.3333, 1.0, 0.2613], ["H", 0.1667, 0.1667, 0.2613], ["H", 0.3333, 0.5, 0.2613], ["H", 0.5, 0.8333, 0.2613], ["H", 0.6667, 0.6667, 0.2613], ["H", 0.6667, 0.1667, 0.2613], ["H", 0.8333, 0.5, 0.2613], ["H", 0.0, 0.8333, 0.2613], ["H", 1.0, 0.3333, 0.2613], ["O", 0.8061, 0.3188, 0.9111], ["O", 0.8597, 0.6717, 0.9547], ["O", 0.9789, 0.3216, 0.748], ["Hf", 0.1465, 0.0132, 0.7379], ["Ga", 0.8327, 0.6764, 0.8365], ["Hf", 0.1659, 0.179, 0.9284], ["O", 0.7027, 0.923, 0.864], ["O", 0.5947, 0.9906, 0.8085], ["Hf", 0.8294, 0.1702, 0.7213], ["O", 0.16, 0.8541, 0.6483], ["O", 0.6523, 0.4696, 0.9063], ["O", 0.6744, 0.6417, 0.8612], ["Ga", 0.2671, 0.3504, 0.782], ["Ga", 0.5008, 0.8207, 0.793], ["O", 0.3138, 0.5204, 0.7685], ["O", 0.8335, 0.5387, 0.8635], ["O", 0.5097, 0.5147, 0.6548], ["Hf", 0.7675, 0.3957, 0.7952], ["O", 0.8381, 0.2572, 0.8017], ["O", 0.3172, 0.1675, 0.9582], ["O", 0.17, 0.8534, 0.7602], ["O", 0.1449, 0.3331, 0.9571], ["O", 0.4614, 0.9804, 0.6469], ["O", 0.4729, 0.2688, 0.6989], ["Hf", 0.4619, 0.2876, 0.7451], ["O", 0.7993, 0.7454, 0.6973], ["O", 0.9687, 0.1555, 0.9138], ["Ga", 0.0173, 0.6639, 0.9447], ["Ga", 0.8442, 0.9997, 0.6619], ["Ga", 0.1679, 0.5079, 0.6671], ["O", 0.9461, 0.3486, 0.6963], ["O", 0.0034, 0.0044, 0.6476], ["O", 0.9998, 0.4605, 0.6446], ["Hf", 0.1017, 0.7186, 0.7951], ["O", 0.3432, 0.3509, 0.9158], ["O", 0.0029, 0.0375, 0.9607], ["Hf", 0.3551, 0.546, 0.9296], ["Hf", 0.3506, 0.8807, 0.7403], ["Ga", 0.847, 0.3148, 0.6624], ["O", 0.2617, 0.4851, 0.699], ["O", 0.6392, 0.3307, 0.9614], ["O", 0.1711, 0.8265, 0.9592], ["Hf", 0.6738, 0.3193, 0.8804], ["Hf", 0.0374, 0.5166, 0.7297], ["Ga", 0.159, 0.0258, 0.6688], ["O", 0.3093, 0.7519, 0.7993], ["O", 0.975, 0.3751, 0.8636], ["O", 0.6627, 0.154, 0.703], ["O", 0.1194, 0.1723, 0.8714], ["O", 0.8277, 0.1827, 0.9612], ["O", 0.1993, 0.3607, 0.6502], ["O", 0.1658, 0.0147, 0.9131], ["O", 0.8356, 0.1511, 0.6463], ["Hf", 0.4051, 0.6104, 0.7321], ["Hf", 0.5122, 0.1353, 0.6779], ["O", 0.3313, 0.649, 0.9606], ["O", 0.5647, 0.7087, 0.8105], ["Hf", 0.8144, 0.9798, 0.9411], ["O", 0.5645, 0.7411, 0.7034], ["O", 0.4902, 0.7027, 0.9057], ["O", 0.2645, 0.4736, 0.8347], ["O", 0.9291, 0.8267, 0.8644], ["Hf", 0.0908, 0.3005, 0.8465], ["Hf", 0.6522, 0.1739, 0.9404], ["O", 0.6748, 0.2892, 0.6502], ["Ga", 0.5856, 0.5763, 0.7892], ["Hf", 0.5194, 0.8899, 0.8916], ["Hf", 0.7598, 0.8433, 0.7324], ["Ga", 0.6367, 0.6827, 0.6741], ["O", 0.9918, 0.6494, 0.905], ["O", 0.1174, 0.6485, 0.8393], ["O", 0.3124, 0.6722, 0.6478], ["O", 0.4538, 0.3895, 0.7846], ["O", 0.7246, 0.5518, 0.8057], ["O", 0.8282, 0.8605, 0.9101], ["Hf", 0.3096, 0.9908, 0.9331], ["Hf", 0.9972, 0.3502, 0.9302], ["O", 0.6445, 0.3225, 0.7622], ["O", 0.6801, 0.8337, 0.9645], ["O", 0.3764, 0.9296, 0.6977], ["O", 0.1873, 0.1574, 0.6989], ["O", 0.8479, 0.6426, 0.6485], ["Ga", 0.2899, 0.811, 0.6665], ["O", 0.0978, 0.2532, 0.8008], ["O", 0.8084, 0.0495, 0.7562], ["O", 0.4353, 0.4415, 0.7228], ["O", 0.1244, 0.6459, 0.6857], ["O", 0.163, 0.487, 0.9089], ["O", 0.6979, 0.8346, 0.6475], ["O", 0.6848, 0.2984, 0.8348], ["O", 0.9036, 0.1137, 0.84], ["Ga", 0.5091, 0.3626, 0.9352], ["O", 0.5122, 0.2011, 0.9137], ["O", 0.0006, 0.4986, 0.9593], ["O", 0.3759, 0.0777, 0.7424], ["O", 0.9003, 0.565, 0.7166], ["O", 0.9709, 0.5385, 0.7753], ["Ga", 0.5891, 0.7375, 0.8511], ["O", 0.3308, 0.1607, 0.6509], ["Hf", 0.959, 0.7004, 0.6846], ["Hf", 0.8095, 0.6694, 0.899], ["Ga", 0.937, 0.1999, 0.7801], ["O", 0.24, 0.6701, 0.735], ["O", 0.4993, 0.8361, 0.7525], ["Ga", 0.0091, 0.5541, 0.8714], ["O", 0.6137, 0.1096, 0.8728], ["O", 0.4866, 0.4935, 0.9584], ["O", 0.6233, 0.6754, 0.755], ["O", 0.0996, 0.8956, 0.6996], ["O", 0.9777, 0.7701, 0.8109], ["O", 0.2414, 0.2036, 0.7568], ["O", 0.6623, 0.0087, 0.9216], ["Ga", 0.2814, 0.6438, 0.8337], ["Hf", 0.924, 0.998, 0.8741], ["O", 0.4798, 0.0254, 0.9615], ["Hf", 0.7195, 0.118, 0.8362], ["Hf", 0.3375, 0.3496, 0.6844], ["O", 0.3527, 0.8904, 0.9043], ["O", 0.9489, 0.9108, 0.7473], ["O", 0.8382, 0.0173, 0.7006], ["O", 0.4366, 0.7668, 0.8537]]}, "definitions": "The barrier for holes is the channel's valence edge less the insulator's, and that for electrons is the insulator's conduction edge less the channel's. By our own rule, the glass's valence edge passes over one filled level for every 20 anions, which in oxides usually puts it 0.2 to 0.7 eV under the highest, and with nitrogen can put it further. Its conduction edge passes over up to as many empty levels that are spread over fewer than ten atoms.", "notes_on_the_results": {"known_limit": "Against 12 measured cases on GaN and SiC, ten of this method's conduction edges were within about 0.8 eV, as often high as low. MgO's was about 3 eV too low, and that of an oxide of Al and Ti 1.5 eV too high. So a change in the barrier for electrons between insulators was no better than predicting none. "}, "run_times": ["r²SCAN and HSE06 on the channel's crystal (4 atoms): 11 s on 16 vCPUs (Intel Xeon).", "melt, quench and vibrations of the glass with PET-MAD, 6 runs (112 atoms): 1,640 to 2,486 s each on 4 vCPUs (AMD EPYC).", "r²SCAN relaxation of the glass in the DFT code, 6 runs (112 atoms): 163 to 326 s each on 16 vCPUs (AMD EPYC, Intel Xeon).", "levels of the glass in the DFT code, once with HSE06 and twice with dielectric-dependent PBE0, 6 runs (112 atoms): 487 to 642 s each on 16 vCPUs (AMD EPYC).", "melt and quench of the insulator on the channel with PET-MAD, 10 runs (289 atoms): 769 to 1,496 s each on 16 vCPUs (AMD EPYC, Intel Xeon).", "r²SCAN relaxation of the stack in the DFT code, 10 runs (379 atoms): 390 to 1,091 s each on 16 vCPUs (AMD EPYC)."]}